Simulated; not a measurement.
{"formula": "TlMn2O4", "space_group": "C2/c", "property": "band gap", "method": {"name": "HSE06, without phonons or spin–orbit coupling", "program": "dft", "known_error": "In our tests HSE06 left no gap in two magnets that are measured to have one of about 1 eV or more."}, "notes": ["The calculation keeps the crystal's symmetry, so it could miss a gap that needs orbitals or charges to order, or atoms to pair.", "The remaining notes are on the crystal's structure and ground state.", "r²SCAN+U can choose the wrong magnetic order, or give one to a crystal that really has none."], "caution": "The crystal's structure or ground state is in some doubt; see the notes after the results.", "values": {"band_gap_eV": 0.0, "sizes_of_the_largest_moments_within_atomic_spheres_μB": {"Mn": 4.13}}, "structure": {"cell": {"a": 8.646, "b": 8.816, "c": 6.291, "beta": 132.01}, "sites": [["Tl", "4e", 0, 0.388, 0.25], ["Mn", "4a", 0, 0, 0], ["Mn", "4c", 0.25, 0.25, 0], ["O", "8f", 0.0204, 0.241, 0.9907], ["O", "8f", 0.2221, 0.0295, 0.9611]], "relaxed_in": "r²SCAN+U (U = 1.7 eV on Mn)", "starting_structure": "a calculated one from the Alexandria database"}, "ground_state": {"method": "r²SCAN+U", "program": "dft", "energy_above_hull_meV_per_atom": 84, "band_gap_eV": 0.0, "band_gap_with_spin_orbit_eV": 0.0, "magnetic_order": "antiferromagnetic", "kind_of_order_is_decided_in_this_method": false}, "notes_on_the_results": {"notes": ["The bands touch, cross or nearly do, so any gap is under 0.05 eV.", "The band edges aren't followed once the gap has closed, so how far the bands overlap or have crossed is unknown.", "The remaining notes are on the crystal's structure and ground state.", "Another structure of this formula, one built by analogy with a form of BaMn₂O₄, in space group P2_1/m, lies 73 meV per atom below the crystal.", "In its magnetic order, a distortion shifts atoms by up to 0.01 Å, which is averaged out in the structure that is given.", "The crystal comes out as a metal with its U, which suits insulators: a U favours moments, and an order of charges or orbitals that would open a gap can be missed."]}, "run_times": {"this_property": ["HSE06 single point with band energies, 2 runs (28 atoms, 45 k-points, bands at 9 k-points, spin-polarised): 2.1 to 2.6 min each on 32 vCPUs (Intel Xeon).", "PBEsol+U single point, 2 runs (28 atoms, 8 k-points, spin-polarised): 15 to 19 s each on 4 vCPUs (Intel Xeon).", "PBEsol+U search for the lowest filling of the orbitals (28 atoms, 8 k-points, spin-polarised, light settings): 31 s on 4 vCPUs (Intel Xeon).", "Together these used 2.6 vCPU-hours."]}}